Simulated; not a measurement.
{"material": "amorphous SiO₂/largely crystalline HfO₂ with an oxide layer of 50% Ba and 50% Po", "family": "dipole layers between amorphous silica and largely crystalline hafnia", "design": {"dopant": "Ba", "codopant": "Po", "share": 50}, "added_cations_1e14_per_cm2": {"Ba": 3.63, "Po": 3.63}, "method": "Learned potentials made this structure. NEP89 quenched the two films, and PET-MAD relaxed them, and then, with every mass set to 25 u, melted the middle of the stack at 5000 K, held it at 3200 K for 4.5 ps, cooled it to 1400 K in 9 ps and then to 100 K, and relaxed it. r²SCAN at 500 eV (PAW, Γ point, dipole correction) then relaxed it for up to 12 steps, towards 0.12 eV/Å. Atoms tagged 0 stayed where the potentials put them, and those tagged 2 moved as one body. The undoped stacks' and crystalline oxides' values were calculated beforehand in the DFT code, with the same PAW files. A threshold shift is the vacuum step of a blank, which is the same stack with a layer of HfO₂, less this stack's.", "check_against_measurements": "This method missed its check: for six elements, differences between mean shifts were 0.32 V off, where 0.25 was allowed and predicting no change gives 0.44. That supports a large change's direction, and not its size. The other quantities are unchecked. No measured shift was compared for Ba. No measured shift was compared for Po.", "limits": "There is no silicon channel, gate metal or fixed charge, and the layer was put at the interface by hand. The potentials have no explicit long-range electrostatics. PET-MAD's energies favour large dipoles more than r²SCAN's do, so it probably exaggerates differences between layers. The slab's free faces can set its gap. The melt's height is fixed by an assumed volume for each oxide, which the added thickness mostly repeats.", "note": "This is one small glass. Its step scatters from glass to glass by 0.6 to 1.2 V, depending on the layer, so only the mean of many is a prediction. A state's shares are as the DFT code divides it among the atoms, and another division would give other shares.", "zero_of_the_shifts": "The blank only adds HfO₂ to HfO₂, which should shift nothing, yet its vacuum step lies 0.26 ± 0.05 V from that of the stack with no layer, for an unknown cause. So the zero of these shifts is unsure by about that much, and those from the blank were mostly more negative than the measured ones.", "threshold_shift_of_all_cells_V": {"mean": -1.152, "standard_error": 0.073, "cells": 127, "mean_from_the_stack_with_no_layer": -0.888}, "r2SCAN": {"vacuum_step_hafnia_less_silica_eV": 0.155, "slab_gap_eV": 3.35, "highest_filled_state_shares": {"O": 0.96, "Si": 0.0, "Hf": 0.04, "Ba": 0.0, "Po": 0.0}, "lowest_empty_state_shares": {"O": 0.51, "Si": 0.02, "Hf": 0.0, "Ba": 0.03, "Po": 0.43}, "threshold_shift_V": -1.569, "largest_force_left_eV_per_angstrom": 0.208, "dopants": {"Ba": {"effective_coordination_number": 5.76, "oxygen_bond_angstrom": 2.757, "share_of_its_oxygens_on_Si": 0.6, "share_of_its_oxygens_on_Hf": 0.35}, "Po": {"effective_coordination_number": 3.44, "oxygen_bond_angstrom": 2.05, "share_of_its_oxygens_on_Si": 0.43, "share_of_its_oxygens_on_Hf": 0.29}}, "Si_O_Si_bridges": 42, "oxygens_on_one_Si": 12, "O_O_bonds": 0}, "structure_from_the_learned_potentials": {"cell_angstrom": [10.5, 10.5, 30.0], "elements": "O O O O O Si Si O Si Si Si O Si Si O O O Si O Si Si O O Si Si Si O O O O O Si O O O O O O O O Si O O O Si O O O O O O O O Si O O O Si Si O Si Si Si O Si O Si O O O O O Hf O O O Hf O Hf O O O O O O O Hf O O O Hf Hf O O O O Hf O O O O O O Hf Hf O Hf O Hf O O Hf O O Hf Hf O O Hf O Hf O Hf O Hf O Hf O O Hf O Hf O O Hf O O O O O O O Hf Hf Ba O O O Po Po O O Po Po Ba O Ba O O O O O O Ba", "tags": "10101100000011110010110100110001001100111010000101011100101101001011011021122222121211221221222121211111111222211122211221121112221212122121121111111111111111111111", "positions_angstrom": [[9.28, 7.373, 10.264], [6.463, 9.793, 5.438], [8.28, 6.214, 12.503], [7.145, 3.904, 5.819], [7.322, 0.565, 12.416], [9.255, 0.848, 9.144], [5.062, 9.721, 6.276], [4.737, 3.018, 6.362], [2.286, 0.317, 6.355], [1.471, 7.931, 7.624], [6.609, 5.971, 8.711], [3.157, 4.156, 8.092], [3.046, 6.561, 11.492], [6.324, 7.607, 16.387], [1.087, 8.18, 9.22], [9.379, 2.353, 20.838], [5.326, 6.929, 8.336], [5.747, 4.28, 6.554], [3.444, 8.061, 10.916], [3.699, 2.698, 7.552], [10.382, 8.565, 10.252], [3.871, 3.223, 13.44], [3.79, 0.089, 5.72], [2.519, 3.359, 14.398], [8.681, 3.822, 6.387], [6.807, 9.943, 8.705], [9.718, 10.012, 9.917], [5.244, 1.579, 11.123], [4.597, 8.189, 6.166], [6.177, 4.528, 8.104], [0.676, 4.201, 8.731], [3.857, 1.708, 10.223], [8.748, 3.639, 8.007], [8.982, 10.395, 5.499], [1.887, 6.859, 12.618], [6.955, 6.035, 10.287], [1.889, 9.407, 7.067], [8.011, 6.479, 7.99], [9.733, 2.199, 9.955], [7.641, 0.851, 8.991], [2.214, 4.214, 9.428], [4.516, 2.015, 8.77], [2.701, 4.561, 15.489], [9.978, 0.842, 7.715], [9.97, 1.032, 6.099], [5.452, 10.163, 7.815], [8.366, 7.775, 5.676], [2.681, 2.88, 10.339], [2.732, 6.909, 7.372], [0.338, 8.784, 11.783], [0.962, 0.732, 5.491], [2.485, 9.48, 12.913], [3.157, 0.252, 10.585], [1.276, 8.351, 13.054], [9.45, 2.54, 5.74], [2.49, 1.681, 7.229], [6.378, 9.596, 10.229], [7.912, 9.303, 6.017], [6.122, 0.188, 11.473], [4.976, 9.789, 12.304], [9.066, 6.73, 6.731], [8.497, 6.112, 10.918], [4.341, 6.862, 7.027], [4.889, 5.607, 6.122], [3.488, 9.527, 11.637], [9.337, 5.275, 6.049], [9.719, 3.712, 9.294], [2.276, 1.904, 15.155], [0.046, 7.358, 7.061], [2.484, 5.542, 10.337], [9.217, 4.716, 10.46], [7.828, 9.237, 7.651], [9.601, 9.351, 23.022], [9.355, 5.84, 20.947], [6.44, 3.984, 18.85], [0.214, 0.601, 22.743], [6.932, 7.6, 24.113], [5.781, 2.351, 24.552], [4.342, 2.349, 23.033], [2.973, 9.342, 24.495], [9.341, 9.404, 20.963], [0.529, 5.851, 24.558], [5.424, 7.68, 14.924], [5.782, 5.854, 24.552], [4.09, 2.433, 20.838], [9.258, 4.129, 18.965], [6.933, 4.102, 24.118], [2.972, 5.846, 24.506], [6.835, 2.335, 20.69], [0.214, 4.099, 22.746], [9.598, 2.351, 23.025], [10.449, 5.776, 19.141], [2.936, 0.599, 22.547], [5.462, 4.099, 22.737], [2.973, 2.341, 24.511], [3.874, 4.143, 18.816], [9.6, 5.851, 23.021], [1.539, 2.186, 20.471], [0.529, 2.348, 24.562], [1.555, 5.982, 20.402], [9.262, 0.815, 18.718], [3.924, 0.466, 18.909], [6.086, 2.241, 15.031], [5.3, 2.369, 19.182], [2.429, 5.08, 17.388], [7.822, 7.935, 15.899], [5.281, 5.744, 19.02], [5.463, 7.597, 22.727], [4.344, 5.847, 23.032], [2.939, 7.587, 22.547], [8.22, 2.355, 24.49], [5.406, 9.539, 19.097], [6.01, 6.29, 17.232], [4.084, 5.662, 20.908], [1.681, 7.596, 24.132], [1.68, 4.096, 24.138], [8.189, 4.101, 22.533], [9.33, 7.423, 18.831], [7.855, 4.111, 20.42], [8.189, 0.605, 22.533], [6.93, 0.602, 24.116], [1.78, 9.094, 19.913], [2.544, 0.358, 20.399], [8.22, 9.352, 24.483], [2.657, 4.034, 20.469], [1.201, 3.593, 13.519], [8.244, 7.69, 20.473], [2.937, 4.089, 22.554], [0.53, 9.349, 24.559], [4.346, 9.347, 23.024], [8.678, 3.402, 14.487], [1.682, 0.597, 24.134], [6.984, 9.283, 20.263], [0.217, 7.602, 22.738], [8.073, 0.648, 20.333], [5.782, 9.351, 24.546], [8.221, 5.855, 24.485], [4.097, 9.493, 20.937], [8.191, 7.599, 22.531], [6.519, 0.78, 18.776], [6.921, 6.017, 20.273], [5.46, 0.601, 22.731], [0.029, 2.359, 18.985], [2.997, 7.521, 20.313], [6.502, 10.253, 14.853], [4.354, 2.289, 17.187], [1.345, 4.061, 18.779], [0.557, 8.314, 14.446], [5.923, 3.252, 13.386], [3.057, 0.87, 16.805], [3.241, 6.584, 18.323], [10.268, 2.832, 16.883], [8.38, 2.53, 16.297], [6.069, 6.825, 13.134], [9.929, 9.157, 16.987], [4.373, 5.941, 12.201], [10.282, 5.605, 14.635], [1.509, 1.01, 18.123], [5.734, 8.952, 17.171], [6.174, 5.151, 14.221], [0.699, 6.064, 17.219], [4.941, 7.677, 19.555], [8.81, 0.72, 15.485], [10.144, 1.563, 13.247]]}, "structure_after_r2SCAN": {"cell_angstrom": [10.5, 10.5, 30.0], "elements": "O O O O O Si Si O Si Si Si O Si Si O O O Si O Si Si O O Si Si Si O O O O O Si O O O O O O O O Si O O O Si O O O O O O O O Si O O O Si Si O Si Si Si O Si O Si O O O O O Hf O O O Hf O Hf O O O O O O O Hf O O O Hf Hf O O O O Hf O O O O O O Hf Hf O Hf O Hf O O Hf O O Hf Hf O O Hf O Hf O Hf O Hf O Hf O O Hf O Hf O O Hf O O O O O O O Hf Hf Ba O O O Po Po O O Po Po Ba O Ba O O O O O O Ba", "tags": "10101100000011110010110100110001001100111010000101011100101101001011011021122222121211221221222121211111111222211122211221121112221212122121121111111111111111111111", "positions_angstrom": [[9.273, 7.374, 10.227], [6.463, 9.793, 5.438], [8.356, 6.172, 12.473], [7.145, 3.904, 5.819], [7.298, 0.462, 12.354], [9.248, 0.845, 9.142], [5.062, 9.721, 6.276], [4.737, 3.018, 6.362], [2.286, 0.317, 6.355], [1.471, 7.931, 7.624], [6.609, 5.971, 8.711], [3.157, 4.156, 8.092], [3.044, 6.492, 11.445], [5.589, 7.19, 15.892], [1.079, 8.199, 9.204], [9.07, 1.928, 20.306], [5.326, 6.929, 8.336], [5.747, 4.28, 6.554], [3.39, 8.008, 10.854], [3.699, 2.698, 7.552], [10.373, 8.555, 10.238], [3.874, 2.86, 13.088], [3.79, 0.089, 5.72], [2.44, 2.935, 13.904], [8.681, 3.822, 6.387], [6.807, 9.943, 8.705], [9.71, 10.012, 9.921], [5.257, 1.462, 11.031], [4.597, 8.189, 6.166], [6.177, 4.528, 8.104], [0.676, 4.201, 8.731], [3.833, 1.658, 10.208], [8.748, 3.639, 8.007], [8.982, 10.395, 5.499], [1.852, 6.786, 12.554], [6.97, 6.019, 10.274], [1.889, 9.407, 7.067], [8.011, 6.479, 7.99], [9.728, 2.191, 9.941], [7.632, 0.849, 8.996], [2.203, 4.183, 9.419], [4.516, 2.015, 8.77], [2.478, 4.124, 15.027], [9.978, 0.842, 7.715], [9.97, 1.032, 6.099], [5.452, 10.163, 7.815], [8.366, 7.775, 5.676], [2.661, 2.828, 10.284], [2.732, 6.909, 7.372], [0.337, 8.776, 11.763], [0.962, 0.732, 5.491], [2.489, 9.387, 12.89], [3.125, 0.2, 10.557], [1.273, 8.268, 13.022], [9.45, 2.54, 5.74], [2.49, 1.681, 7.229], [6.397, 9.496, 10.188], [7.912, 9.303, 6.017], [6.101, 0.079, 11.42], [4.949, 9.698, 12.232], [9.066, 6.73, 6.731], [8.507, 6.104, 10.899], [4.341, 6.862, 7.027], [4.889, 5.607, 6.122], [3.453, 9.453, 11.59], [9.337, 5.275, 6.049], [9.73, 3.703, 9.289], [2.115, 1.452, 14.622], [0.046, 7.358, 7.061], [2.41, 5.522, 10.288], [9.235, 4.716, 10.434], [7.828, 9.237, 7.651], [9.276, 8.887, 22.501], [9.049, 5.37, 20.403], [6.131, 3.525, 18.348], [-0.111, 0.138, 22.222], [6.608, 7.137, 23.592], [5.456, 1.887, 24.031], [4.017, 1.885, 22.512], [2.648, 8.879, 23.974], [9.04, 8.939, 20.415], [0.204, 5.388, 24.037], [4.587, 7.23, 14.561], [5.457, 5.391, 24.031], [3.774, 1.984, 20.323], [8.932, 3.664, 18.39], [6.608, 3.638, 23.597], [2.647, 5.382, 23.985], [6.522, 1.861, 20.16], [-0.11, 3.636, 22.225], [9.274, 1.888, 22.504], [10.124, 5.318, 18.605], [2.611, 0.136, 22.026], [5.137, 3.635, 22.216], [2.648, 1.878, 23.99], [3.56, 3.66, 18.288], [9.275, 5.388, 22.5], [1.232, 1.703, 19.917], [0.205, 1.885, 24.041], [1.232, 5.55, 19.868], [8.961, 0.399, 18.204], [3.575, 0.043, 18.432], [5.967, 2.092, 14.801], [4.985, 1.904, 18.663], [2.152, 4.634, 16.909], [7.003, 7.427, 15.048], [4.968, 5.278, 18.563], [5.138, 7.134, 22.206], [4.019, 5.384, 22.511], [2.614, 7.123, 22.026], [7.895, 1.891, 23.969], [5.044, 9.095, 18.69], [5.586, 5.871, 16.764], [3.745, 5.19, 20.38], [1.356, 7.133, 23.611], [1.355, 3.632, 23.617], [7.864, 3.637, 22.012], [8.978, 6.951, 18.274], [7.559, 3.636, 19.903], [7.864, 0.142, 22.012], [6.605, 0.138, 23.595], [1.46, 8.643, 19.333], [2.214, -0.113, 19.92], [7.896, 8.888, 23.962], [2.351, 3.571, 19.966], [1.135, 3.167, 12.992], [7.929, 7.226, 19.956], [2.612, 3.625, 22.033], [0.206, 8.885, 24.038], [4.021, 8.884, 22.503], [8.42, 3.067, 14.021], [1.357, 0.133, 23.613], [6.681, 8.825, 19.755], [-0.108, 7.138, 22.217], [7.771, 0.188, 19.817], [5.457, 8.887, 24.025], [7.896, 5.391, 23.964], [3.754, 9.031, 20.429], [7.866, 7.135, 22.01], [6.198, 0.298, 18.256], [6.614, 5.55, 19.776], [5.135, 0.137, 22.21], [-0.242, 1.929, 18.457], [2.664, 7.057, 19.798], [6.175, 10.086, 14.759], [4.105, 1.742, 16.645], [1.036, 3.627, 18.301], [0.515, 8.278, 14.392], [5.978, 3.086, 13.156], [2.75, 0.382, 16.267], [2.934, 6.156, 17.822], [10.127, 2.463, 16.314], [8.186, 2.252, 15.888], [6.031, 6.689, 13.154], [9.921, 8.868, 16.773], [4.377, 5.843, 12.027], [10.281, 5.13, 14.13], [1.148, 0.535, 17.498], [5.266, 8.551, 16.734], [6.109, 4.913, 14.05], [0.42, 5.609, 16.707], [4.633, 7.215, 19.1], [8.525, 0.383, 15.214], [10.036, 1.089, 13.06]]}, "run_times": ["melt and quench of 2 cells with the learned potential PET-MAD, 64 runs (164 atoms): 2,503 to 6,316 s each on 4 vCPUs (AMD EPYC, Intel Xeon).", "r²SCAN relaxation, 127 runs (164 atoms): 469 to 2,619 s each on 16 vCPUs (AMD EPYC, Intel Xeon).", "HSE06 single point, 4 runs (164 atoms): 750 to 1,124 s each on 16 vCPUs (AMD EPYC, Intel Xeon)."]}